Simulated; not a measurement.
{"formula": "BaAmVO4", "space_group": "I4mm", "property": "band gap", "method": {"name": "HSE06, without phonons or spin–orbit coupling", "program": "our DFT code", "known_error": "We have no test on such magnets, and in our tests on four magnetic dioxides of actinides HSE06 missed the measured gap by 0.3 eV on average."}, "notes": ["The least direct gap is taken within one spin.", "With americium this gap may depend on the code: in our one test, of its diiodide, VASP's was 0.4 eV narrower than our DFT code's.", "HSE06's band edges were sought on its k-mesh, at points where the ground state's bands lie at or near their edges, and where its own levels pointed to a narrower gap. So a place that symmetry doesn't fix is usually taken from those bands, and is only rough.", "HSE06 can hold up moments and open a false gap in a compound that is really a metal, as many with one d electron or a mixed valence are.", "HSE06 with spin–orbit coupling isn't set up here for magnets.", "Spin–orbit coupling, which is left out, splits a partly filled f shell, and may change this gap markedly.", "Coordinates of k are in the reciprocal axes of the conventional cell.", "The remaining notes are on the crystal's structure and ground state.", "Nearly all the compounds of Am from which the hull is built are copies of like elements' compounds, so a missing competing phase is likelier than usual.", "A partly filled 5f shell has several states in r²SCAN, and a calculation can end in one that is up to 0.1 eV per atom above the lowest, with another gap and another ranking of the magnetic orders. In our tests against measurement, r²SCAN bound trivalent americium too weakly, by about 0.8 eV for each Am atom, and tetravalent by 0.4. So it can make americium divalent where it really isn't.", "The ground state's moments on americium are the spins alone, without the orbital moments that spin–orbit coupling brings. In trivalent americium, the usual kind, the orbital moment cancels the spin, so americium may really have no moment.", "r²SCAN puts the filled 5f levels of americium too high and the empty ones too low, which can close a gap, and then makes its magnetic order unreliable.", "r²SCAN+U can choose the wrong magnetic order, or give one to a crystal that really has none."], "caution": "Some of these results are doubtful; see the notes after them.", "structure": {"cell": {"a": 3.878, "c": 12.932}, "sites": [["Ba", "2a", 0, 0, 0], ["Am", "2a", 0, 0, 0.2901], ["V", "2a", 0, 0, 0.6495], ["O", "2a", 0, 0, 0.4775], ["O", "2a", 0, 0, 0.8042], ["O", "4b", 0, 0.5, 0.1571]], "relaxed_in": "r²SCAN+U (U = 1 eV on V)", "starting_structure": "a guess, made by putting other elements into another crystal's structure, with its cell estimated from like compounds, by learned potentials and a fit to DFT's volumes"}, "values": {"band_gap_eV": 0.67, "gap_type": "indirect", "valence_top_at": "near k = (0.5, 0.5, 0.5)", "conduction_bottom_at": "zone-boundary point k = (0.5, 0, 0.5)", "least_direct_gap_eV": 0.84, "least_direct_gap_at": "near k = (0.5, 0.5, 0.5)", "band_gap_with_spin_orbit_eV": null, "sizes_of_the_largest_moments_within_atomic_spheres_μB": {"Am": 5.55, "V": 1.46}}, "ground_state": {"method": "r²SCAN+U", "program": "our DFT code", "energy_above_hull_meV_per_atom": 55, "band_gap_eV": 0.0, "band_gap_with_spin_orbit_eV": 0.0, "magnetic_order": "ferromagnetic", "kind_of_order_is_decided_in_this_method": false}, "notes_on_the_results": {"notes": ["Both edges belong to the majority spin.", "HSE06's state is the lower of two that were found with the d or f orbitals filled differently, by 80 meV per atom.", "The structure was relaxed as a metal's, since r²SCAN+U leaves it no gap.", "The remaining notes are on the crystal's structure and ground state.", "The lowest calculated mixture of competing phases rests on the fitted energy of V, with which that metal's compounds are usually off by 0.1 eV for each of its atoms, and seldom by over 0.3. Alloys and other metal-rich compounds of V are left out in r²SCAN+U, and one of them might lower the mixture.", "The magnetic order is undecided, since the lowest states are too close to rank with confidence.", "The V ions lie on a symmetry axis and, by a rough count from the net moment, may have their d level partly filled. Uniform strains that split it led to no clearly lower state, but no run started from a Jahn–Teller distortion that alternates from ion to ion. So r²SCAN+U could have missed a gap that needs such a distortion, or an order of the orbitals or charges.", "The crystal comes out as a metal with its U, which suits insulators: a U favours moments, and an order of charges or orbitals that would open a gap can be missed."]}, "run_times": {"this_property": ["Our DFT code, HSE06 single point with band energies, 3 runs (7 atoms, 147 k-points, spin-polarised): from 3.2 min (bands at 8 k-points) to 4.7 min (bands at 14 k-points) on 16 vCPUs (Intel Xeon), summing to 13 min.", "Our DFT code, PBEsol+U single point, 6 runs (7 atoms, 32 k-points, spin-polarised): 11 to 26 s each on 4 vCPUs (Intel Xeon), summing to 97 s.", "Our DFT code, PBEsol+U search for the lowest filling of the orbitals (7 atoms, 32 k-points, spin-polarised, light settings): 2.2 min on 4 vCPUs (Intel Xeon).", "Together these used 3.6 vCPU-hours."]}}